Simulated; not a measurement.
{"formula": "C11H15ClN4O", "space_group": "P-1", "property": "effective masses", "method": {"name": "r²SCAN+rVV10 without spin–orbit coupling or phonons, as the bare bands' conductivity masses, averaged over each edge's carriers at 300 K", "program": "The DFT code and BoltzTraP2 26.3.1"}, "notes": ["A carrier's mass is the harmonic mean over directions.", "The distance to the next band is the least at one k-point, among the states within 0.1 eV of the edge.", "A density-of-states mass gives the effective density of states at 300 K, and can lie under the conductivity mass where a band isn't parabolic.", "Values are capped at 50 mₑ. A heavier mass is only rough, and the interpolation's noise can make it far too light.", "Coordinates of k are in the reciprocal axes of the conventional cell.", "The remaining notes are on the crystal's structure and ground state.", "In a crystal of molecules, the gap in r²SCAN+rVV10 was typically 35 to 45% narrower than by G₀W₀ in our tests."], "caution": "The crystal's structure or ground state is in some doubt; see the notes after the results.", "structure": {"cell": {"a": 5.782, "b": 10.881, "c": 10.066, "alpha": 106.25, "beta": 101.37, "gamma": 97.21}, "sites": [["C", "2i", -0.0388, 0.4068, 0.1313], ["C", "2i", -0.0473, 0.2954, -0.0022], ["C", "2i", 0.1171, 0.2033, 0.0324], ["C", "2i", 0.1848, 0.7572, 0.5995], ["C", "2i", 0.275, 0.1803, 0.6034], ["C", "2i", 0.2176, 0.481, 0.2036], ["C", "2i", 0.3735, 0.7778, 0.5304], ["C", "2i", 0.3848, 0.689, 0.3955], ["C", "2i", 0.3825, 0.3884, 0.2369], ["C", "2i", 0.3737, 0.2789, 0.1015], ["C", "2i", 0.4356, 0.1157, 0.4139], ["H", "2i", 0.0277, 0.9298, 0.3813], ["H", "2i", 0.1079, 0.6329, 0.7926], ["H", "2i", 0.1541, 0.5261, 0.8937], ["H", "2i", 0.0969, 0.217, 0.7589], ["H", "2i", 0.0523, 0.158, 0.1063], ["H", "2i", 0.0104, 0.3371, 0.9194], ["H", "2i", 0.2326, 0.7563, 0.0513], ["H", "2i", 0.0937, 0.5664, 0.3905], ["H", "2i", 0.1937, 0.8348, 0.6994], ["H", "2i", 0.1115, 0.1234, 0.9366], ["H", "2i", 0.3201, 0.3476, 0.3143], ["H", "2i", 0.2875, 0.5296, 0.134], ["H", "2i", 0.4349, 0.5558, 0.7128], ["H", "2i", 0.5068, 0.7866, 0.8748], ["H", "2i", 0.5602, 0.6796, 0.9749], ["O", "2i", 0.0182, 0.6618, 0.5556], ["N", "2i", 0.1008, 0.1533, 0.6657], ["N", "2i", 0.2151, 0.5821, 0.333], ["N", "2i", 0.2626, 0.0913, 0.4743], ["N", "2i", 0.4409, 0.2882, 0.6692], ["Cl", "2i", 0.4108, 1.0014, 0.248]], "relaxed_in": "r²SCAN+rVV10", "starting_structure": "a measured one from the Crystallography Open Database"}, "values": {"electron_mass_mₑ": 24, "electron_masses_by_direction_mₑ": {"at 4° from a": 9.0, "at 5° from b": "over 50", "at 4° from the normal to the ab plane": "over 50"}, "electron_density_of_states_mass_mₑ": 13, "effective_density_of_conduction_states_at_300_K_per_cm3": 1.1e+21, "conduction_bottom_at": "near k = (0.44, 0.28, −0.33)", "distance_to_the_next_conduction_band_eV": 0.0, "hole_mass_mₑ": 6.9, "hole_masses_by_direction_mₑ": {"along [110]": 3.1, "at 21° from a": 12, "normal to the ab plane": 36}, "hole_density_of_states_mass_mₑ": 6.2, "effective_density_of_valence_states_at_300_K_per_cm3": 3.9e+20, "valence_top_at": "zone-boundary point k = (0.5, 0, −0.5)", "distance_to_the_next_valence_band_eV": 0.0}, "ground_state": {"method": "r²SCAN+rVV10", "program": "dft", "energy_above_hull_meV_per_atom": 182, "magnetic_order": "none"}, "notes_on_the_results": {"notes": ["The conduction band comes within 0.02 eV of its bottom at the zone-boundary point k = (0.5, 0, −0.5) too.", "Electrons, whose edge lies at a point near k = (0.44, 0.28, −0.33): 9.03 mₑ at 4° from a, 80 at 5° from b and 290 at 4° from the normal to the ab plane, with a harmonic mean of 23.7. Their band comes within 0.02 eV of that edge at the zone-boundary point k = (0.5, 0, −0.5), where the gap counts as direct. Their density-of-states mass, with all bands and valleys, is 12.8 mₑ. At the edge's own wavevector, the next band lies 0.11 eV higher. Among the states within 0.1 eV of the edge, that vertical distance falls to zero.", "The remaining notes are on the crystal's structure and ground state.", "The crystal's relaxation moved far from the starting structure.", "Its cell's c ends 7% shorter than in the measured structure from which it began. The calculation leaves out thermal and zero-point expansion."], "on_the_method": {"known_error": "We have no test on crystals of molecules or on bands as narrow as its electrons' and holes', whose masses depend strongly on the functional, and whose real carriers often hop as small polarons."}}, "run_times": {"this_property": ["r²SCAN+rVV10 single point with band energies, 6 runs (64 atoms, 16 k-points): from 10 s (bands at 55 k-points) to 35 s (bands at 295 k-points) on 16 vCPUs, summing to 2.2 min.", "BoltzTraP2, band interpolation and Boltzmann transport (64 atoms, 8 bands, 334 irreducible k-points): 8 s on 4 vCPUs (AMD EPYC).", "Together these used 36 vCPU-minutes."]}}